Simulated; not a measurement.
{"formula": "InSe", "space_group": "P-6m2", "property": "effective masses", "method": {"name": "r²SCAN+rVV10 without spin–orbit coupling or phonons, as the bare bands' conductivity masses, averaged over each edge's carriers at 300 K", "program": "The DFT code and BoltzTraP2 26.3.1", "known_error": "In our tests against HSE06 with spin–orbit coupling, r²SCAN's mean masses were 8% off for the electrons of 12 semiconductors and 13% off for the holes of nine, which were mostly too light."}, "notes": ["A carrier's mass is the harmonic mean over directions.", "The distance to the next band is the least at one k-point, among the states within 0.1 eV of the edge.", "Spin–orbit coupling on its heavy atoms can change the masses markedly."], "caution": "The crystal's structure or ground state is in some doubt; see the notes after the results.", "values": {"electron_mass_mₑ": 0.12, "electron_masses_by_direction_mₑ": {"in the ab plane": 0.15, "along c": 0.095}, "electron_density_of_states_mass_mₑ": 0.12, "effective_density_of_conduction_states_at_300_K_per_cm3": 1.1e+18, "conduction_bottom_at": "Γ", "distance_to_the_next_conduction_band_eV": 1.04, "hole_mass_mₑ": 0.3, "hole_masses_by_direction_mₑ": {"in the ab plane": 1.6, "along c": 0.11}, "hole_density_of_states_mass_mₑ": 0.67, "effective_density_of_valence_states_at_300_K_per_cm3": 1.4e+19, "valence_top_at": "Γ", "distance_to_the_next_valence_band_eV": 1.05}, "measured": ["Measured on InSe (phase not stated): electron mass 0.143 m_e.", "Measured on InSe (gamma polytype, rhombohedral, R3m): electron mass 0.138 m_e (in the basal plane, cyclotron mass measurement).", "Measured on InSe (layered, R3m): electron mass 0.081 m_e (along c, cyclotron resonance).", "Measured on InSe (layered, R3m): electron mass 0.124 m_e (single crystal, in the basal plane, 4 K, oscillatory magnetoabsorption with nonparabolicity fit).", "Measured on InSe (γ, R3m): electron mass 0.081 m_e (along c, cyclotron resonance).", "Measured on InSe (γ, R3m): hole mass 0.17 m_e (along c, photoluminescence).", "Measured on InSe (3-layer polytype, R3m): hole mass 0.73 m_e (in the basal plane, photoluminescence of acceptor levels).", "Measured on InSe (gamma-rhombohedral, R3m): hole mass 0.17 m_e (along c, quoted measured value from earlier work).", "Measured on InSe (γ, R3m): hole mass 0.73 m_e (in the basal plane, photoluminescence).", "Measured on InSe (hexagonal): hole mass 0.5 m_e (in the basal plane)."], "structure": {"cell": {"a": 4.019, "c": 16.835}, "sites": [["In", "2g", 0, 0, 0.0827], ["In", "2h", "1/3", "2/3", 0.4173], ["Se", "2g", 0, 0, 0.342], ["Se", "2i", "2/3", "1/3", 0.158]], "relaxed_in": "r²SCAN+rVV10", "starting_structure": "a calculated one from the Materials Project"}, "ground_state": {"method": "r²SCAN+rVV10", "program": "dft", "energy_above_hull_meV_per_atom": 0, "magnetic_order": "none"}, "notes_on_the_results": {"notes": ["The remaining notes are on the crystal's structure and ground state.", "At its size, the gap in r²SCAN+rVV10 is typically 20 to 40% too narrow, by our tests, and can be under half the real one."]}, "run_times": {"this_property": ["r²SCAN+rVV10 single point with band energies, 2 runs (8 atoms, 128 k-points): 24 s (bands at 62 k-points) and 28 s (bands at 28 k-points) on 4 vCPUs.", "r²SCAN+rVV10 single point with band energies, 4 runs (8 atoms, 128 k-points): from 15 s (bands at 80 k-points) to 45 s (bands at 320 k-points) on 16 vCPUs (AMD EPYC), summing to 1.9 min.", "BoltzTraP2, band interpolation and Boltzmann transport (8 atoms, 2 bands, 234 irreducible k-points): 15 s on 4 vCPUs (Intel Xeon).", "Together these used 35 vCPU-minutes."]}}